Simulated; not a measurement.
{"material": "amorphous SiO₂/largely crystalline HfO₂ with an oxide layer of Ac", "family": "dipole layers between amorphous silica and largely crystalline hafnia", "design": {"dopant": "Ac", "codopant": null, "share": 50}, "added_cations_1e14_per_cm2": {"Ac": 7.26}, "method": "Learned potentials made this structure. NEP89 quenched the two films, and PET-MAD relaxed them, and then, with every mass set to 25 u, melted the middle of the stack at 5000 K, held it at 3200 K for 4.5 ps, cooled it to 1400 K in 9 ps and then to 100 K, and relaxed it. r²SCAN at 500 eV (PAW, Γ point, dipole correction) then relaxed it for up to 12 steps, towards 0.12 eV/Å. Atoms tagged 0 stayed where the potentials put them, and those tagged 2 moved as one body. The undoped stacks' and crystalline oxides' values were calculated beforehand in the DFT code, with the same PAW files. A threshold shift is the vacuum step of a blank, which is the same stack with a layer of HfO₂, less this stack's.", "check_against_measurements": "This method missed its check: for six elements, differences between mean shifts were 0.32 V off, where 0.25 was allowed and predicting no change gives 0.44. That supports a large change's direction, and not its size. The other quantities are unchecked. No measured shift was compared for Ac.", "limits": "There is no silicon channel, gate metal or fixed charge, and the layer was put at the interface by hand. The potentials have no explicit long-range electrostatics. PET-MAD's energies favour large dipoles more than r²SCAN's do, so it probably exaggerates differences between layers. The slab's free faces can set its gap. The melt's height is fixed by an assumed volume for each oxide, which the added thickness mostly repeats.", "note": "This is one small glass. Its step scatters from glass to glass by 0.6 to 1.2 V, depending on the layer, so only the mean of many is a prediction. A state's shares are as the DFT code divides it among the atoms, and another division would give other shares.", "zero_of_the_shifts": "The blank only adds HfO₂ to HfO₂, which should shift nothing, yet its vacuum step lies 0.26 ± 0.05 V from that of the stack with no layer, for an unknown cause. So the zero of these shifts is unsure by about that much, and those from the blank were mostly more negative than the measured ones.", "threshold_shift_of_all_cells_V": {"mean": -0.705, "standard_error": 0.076, "cells": 128, "mean_from_the_stack_with_no_layer": -0.44}, "r2SCAN": {"vacuum_step_hafnia_less_silica_eV": -1.872, "slab_gap_eV": 3.933, "highest_filled_state_shares": {"O": 0.94, "Si": 0.04, "Hf": 0.0, "Ac": 0.02}, "lowest_empty_state_shares": {"O": 0.4, "Si": 0.0, "Hf": 0.6, "Ac": 0.0}, "threshold_shift_V": 0.45, "largest_force_left_eV_per_angstrom": 0.106, "dopants": {"Ac": {"effective_coordination_number": 5.79, "oxygen_bond_angstrom": 2.564, "share_of_its_oxygens_on_Si": 0.32, "share_of_its_oxygens_on_Hf": 0.68}}, "Si_O_Si_bridges": 42, "oxygens_on_one_Si": 12, "O_O_bonds": 0}, "structure_from_the_learned_potentials": {"cell_angstrom": [10.5, 10.5, 30.0], "elements": "O O Si O O O O O O Si Si O Si Si Si O O O Si O O O Si O O O Si Si O O Si O O O Si O Si O O Si O O O O O Si O Si O Si Si O O Si Si Si O O O O O Si O O O O Si Si O O O O Hf Hf O Hf O O Hf O Hf O O Hf Hf O Hf O Hf O O O O O O Hf O O O O O Hf O Hf O O Hf Hf O O Hf O O O O O O O O O Hf O O O O Hf O O Hf Hf Hf O O Hf O Hf Hf O O O O O Hf O O O O O O Ac Ac O O Ac O Ac O Ac O O Ac O Ac Ac", "tags": "10000100011111010100010000011110100100011101110110011100100100010010101011121212111122212122221111112211112121212221212212112212111122222222112211111111111111111111", "positions_angstrom": [[5.158, 4.3, 10.224], [2.27, 1.735, 8.465], [4.449, 5.534, 6.267], [8.019, 7.15, 5.275], [8.524, 3.012, 6.499], [0.647, 7.363, 10.496], [5.318, 6.712, 5.526], [0.569, 9.319, 8.715], [6.514, 10.289, 7.765], [2.524, 0.682, 9.704], [3.645, 6.775, 11.831], [5.996, 8.581, 9.922], [0.223, 1.399, 11.653], [0.551, 8.21, 15.499], [6.81, 8.898, 8.582], [9.839, 2.608, 11.056], [5.598, 1.404, 5.902], [8.351, 9.052, 9.213], [6.651, 0.181, 6.167], [6.735, 7.722, 7.472], [9.37, 0.597, 7.918], [6.171, 3.486, 12.469], [8.494, 4.187, 7.612], [1.124, 5.967, 8.39], [9.398, 8.479, 6.966], [2.342, 7.92, 7.244], [1.857, 1.486, 6.877], [9.906, 3.974, 10.181], [4.535, 5.566, 12.473], [2.476, 7.138, 12.871], [7.117, 3.798, 13.743], [7.057, 4.287, 8.312], [3.582, 3.284, 12.203], [2.818, 5.676, 6.173], [5.484, 4.293, 8.657], [7.6, 2.368, 14.344], [4.62, 2.615, 6.4], [8.17, 0.663, 5.73], [8.886, 5.684, 7.196], [6.285, 8.234, 11.498], [1.175, 6.74, 15.218], [7.125, 6.808, 11.637], [1.88, 10.378, 6.645], [4.715, 7.999, 11.96], [1.062, 0.516, 10.528], [1.424, 6.109, 9.966], [4.791, 5.529, 7.862], [3.04, 1.784, 12.451], [7.016, 9.321, 12.395], [1.972, 9.331, 7.878], [1.638, 6.504, 6.924], [8.767, 5.019, 10.673], [9.848, 0.378, 12.515], [8.438, 5.931, 11.976], [9.27, 1.555, 6.595], [6.573, 7.714, 5.853], [3.01, 6.286, 10.41], [0.367, 1.914, 6.318], [4.869, 4.063, 5.667], [9.674, 8.48, 14.674], [4.868, 2.918, 8.001], [9.285, 6.987, 6.313], [3.149, 9.836, 8.87], [9.426, 4.851, 15.79], [9.59, 3.572, 8.64], [6.321, 9.27, 5.38], [4.873, 4.138, 11.794], [9.541, 9.507, 8.222], [3.433, 1.053, 10.997], [3.066, 2.214, 6.08], [0.851, 4.661, 10.542], [0.346, 6.641, 5.922], [4.515, 6.664, 19.035], [8.17, 4.948, 20.51], [10.287, 0.512, 21.127], [3.098, 0.716, 23.188], [6.702, 0.327, 21.047], [8.348, 9.808, 22.709], [4.752, 10.23, 20.468], [6.597, 7.403, 24.723], [6.773, 1.702, 19.192], [7.213, 2.715, 17.54], [0.107, 3.094, 20.092], [6.098, 2.512, 15.965], [10.098, 5.964, 23.199], [3.094, 4.59, 24.673], [8.351, 3.299, 24.296], [6.153, 7.927, 15.457], [4.849, 8.551, 24.293], [9.514, 8.692, 19.654], [1.349, 7.08, 22.907], [4.847, 1.834, 22.902], [4.848, 7.082, 22.905], [3.096, 9.84, 24.656], [1.097, 10.424, 18.889], [8.646, 10.074, 20.661], [2.931, 6.05, 20.928], [4.567, 4.602, 19.066], [8.086, 9.251, 16.961], [10.299, 0.925, 16.503], [10.096, 7.402, 24.722], [3.098, 5.963, 23.199], [2.917, 0.362, 21.021], [1.325, 4.731, 20.548], [3.978, 9.377, 16.553], [3.596, 6.219, 17.321], [6.597, 5.966, 23.196], [4.744, 3.652, 20.759], [10.102, 2.149, 24.716], [1.673, 3.808, 15.931], [8.348, 8.554, 24.294], [8.583, 0.78, 19.039], [8.353, 4.558, 22.716], [1.352, 1.834, 22.897], [1.344, 9.806, 22.709], [6.946, 3.264, 20.46], [6.6, 9.846, 24.665], [3.915, 8.49, 19.855], [4.853, 9.807, 22.71], [10.103, 4.592, 24.674], [1.496, 1.62, 20.017], [3.098, 2.146, 24.723], [6.538, 5.89, 21.008], [1.439, 4.995, 18.588], [4.844, 4.556, 22.717], [4.847, 3.299, 24.298], [10.101, 5.786, 21.053], [6.598, 4.593, 24.667], [5.962, 9.31, 16.949], [2.908, 4.146, 17.445], [9.811, 9.992, 17.756], [5.803, 10.385, 18.703], [8.347, 7.083, 22.905], [10.1, 0.715, 23.19], [6.598, 2.152, 24.719], [1.348, 8.55, 24.294], [6.598, 0.717, 23.191], [3.1, 7.4, 24.725], [10.097, 9.844, 24.664], [8.349, 1.834, 22.903], [0.293, 8.355, 17.089], [2.071, 2.358, 18.226], [1.351, 3.298, 24.295], [1.348, 4.554, 22.714], [1.679, 9.228, 14.89], [6.195, 0.521, 15.802], [6.052, 7.465, 18.165], [8.496, 5.174, 18.596], [6.307, 4.39, 15.029], [0.451, 4.852, 14.07], [3.741, 7.488, 15.143], [1.4, 2.068, 12.573], [4.258, 2.784, 16.588], [9.998, 3.359, 17.526], [2.761, 3.196, 20.796], [2.513, 0.793, 16.049], [4.855, 1.818, 19.951], [8.055, 10.329, 14.219], [9.695, 6.671, 12.625], [8.25, 4.809, 13.199], [7.986, 6.607, 16.601], [3.47, 1.087, 13.804], [0.547, 8.637, 12.33], [1.437, 8.551, 20.459]]}, "structure_after_r2SCAN": {"cell_angstrom": [10.5, 10.5, 30.0], "elements": "O O Si O O O O O O Si Si O Si Si Si O O O Si O O O Si O O O Si Si O O Si O O O Si O Si O O Si O O O O O Si O Si O Si Si O O Si Si Si O O O O O Si O O O O Si Si O O O O Hf Hf O Hf O O Hf O Hf O O Hf Hf O Hf O Hf O O O O O O Hf O O O O O Hf O Hf O O Hf Hf O O Hf O O O O O O O O O Hf O O O O Hf O O Hf Hf Hf O O Hf O Hf Hf O O O O O Hf O O O O O O Ac Ac O O Ac O Ac O Ac O O Ac O Ac Ac", "tags": "10000100011111010100010000011110100100011101110110011100100100010010101011121212111122212122221111112211112121212221212212112212111122222222112211111111111111111111", "positions_angstrom": [[5.2, 4.283, 10.217], [2.27, 1.735, 8.465], [4.449, 5.534, 6.267], [8.019, 7.15, 5.275], [8.524, 3.012, 6.499], [0.797, 7.412, 10.484], [5.318, 6.712, 5.526], [0.569, 9.319, 8.715], [6.514, 10.289, 7.765], [2.519, 0.68, 9.704], [3.635, 6.665, 11.812], [5.945, 8.583, 9.881], [0.202, 1.406, 11.632], [0.549, 8.206, 15.494], [6.81, 8.898, 8.582], [9.802, 2.621, 11.057], [5.598, 1.404, 5.902], [8.345, 9.05, 9.205], [6.651, 0.181, 6.167], [6.735, 7.722, 7.472], [9.37, 0.597, 7.918], [6.156, 3.373, 12.443], [8.494, 4.187, 7.612], [1.124, 5.967, 8.39], [9.398, 8.479, 6.966], [2.342, 7.92, 7.244], [1.857, 1.486, 6.877], [9.867, 3.988, 10.183], [4.635, 5.546, 12.46], [2.436, 6.927, 12.85], [7.104, 3.784, 13.696], [7.057, 4.287, 8.312], [3.545, 3.328, 12.136], [2.818, 5.676, 6.173], [5.484, 4.293, 8.657], [7.618, 2.385, 14.338], [4.62, 2.615, 6.4], [8.17, 0.663, 5.73], [8.886, 5.684, 7.196], [6.187, 8.239, 11.466], [1.194, 6.742, 15.255], [7.065, 6.834, 11.587], [1.88, 10.378, 6.645], [4.61, 7.97, 11.9], [1.049, 0.533, 10.507], [1.452, 6.089, 9.967], [4.791, 5.529, 7.862], [3.026, 1.824, 12.419], [6.866, 9.353, 12.355], [1.972, 9.331, 7.878], [1.638, 6.504, 6.924], [8.715, 5.042, 10.608], [9.841, 0.379, 12.498], [8.38, 5.956, 11.914], [9.27, 1.555, 6.595], [6.573, 7.714, 5.853], [3.049, 6.128, 10.39], [0.367, 1.914, 6.318], [4.869, 4.063, 5.667], [9.655, 8.427, 14.679], [4.868, 2.918, 8.001], [9.285, 6.987, 6.313], [3.149, 9.836, 8.87], [9.382, 4.892, 15.699], [9.59, 3.572, 8.64], [6.321, 9.27, 5.38], [4.897, 4.106, 11.778], [9.541, 9.507, 8.222], [3.428, 1.061, 10.988], [3.066, 2.214, 6.08], [0.804, 4.677, 10.554], [0.346, 6.641, 5.922], [4.523, 6.701, 18.954], [8.101, 4.97, 20.439], [10.198, 0.521, 21.082], [3.019, 0.735, 23.13], [6.614, 0.363, 21.019], [8.268, 9.827, 22.651], [4.687, 10.256, 20.393], [6.517, 7.422, 24.665], [6.704, 1.742, 19.126], [7.124, 2.745, 17.487], [0.031, 3.118, 20.053], [6.031, 2.551, 15.897], [10.018, 5.983, 23.141], [3.014, 4.609, 24.615], [8.272, 3.318, 24.238], [6.145, 8.017, 15.398], [4.77, 8.57, 24.235], [9.421, 8.738, 19.586], [1.27, 7.099, 22.849], [4.767, 1.854, 22.844], [4.769, 7.101, 22.847], [3.016, 9.859, 24.598], [1.035, 10.475, 18.84], [8.554, 10.109, 20.586], [2.851, 6.045, 20.921], [4.512, 4.635, 19.047], [8.04, 9.379, 16.869], [10.272, 0.964, 16.435], [10.017, 7.421, 24.664], [3.019, 5.982, 23.141], [2.848, 0.382, 20.966], [1.245, 4.751, 20.481], [3.926, 9.383, 16.557], [3.604, 6.208, 17.25], [6.518, 5.985, 23.138], [4.648, 3.655, 20.702], [10.022, 2.168, 24.658], [1.65, 3.809, 15.872], [8.269, 8.573, 24.236], [8.53, 0.841, 18.997], [8.274, 4.577, 22.658], [1.273, 1.853, 22.839], [1.264, 9.824, 22.651], [6.855, 3.297, 20.418], [6.521, 9.865, 24.607], [3.871, 8.499, 19.8], [4.774, 9.826, 22.652], [10.023, 4.611, 24.616], [1.426, 1.654, 19.955], [3.019, 2.165, 24.665], [6.494, 5.962, 20.951], [1.376, 5.028, 18.537], [4.764, 4.575, 22.659], [4.768, 3.318, 24.24], [10.028, 5.814, 21.008], [6.519, 4.612, 24.609], [5.894, 9.362, 16.885], [2.858, 4.181, 17.381], [9.747, 10.06, 17.684], [5.788, 10.402, 18.679], [8.267, 7.102, 22.847], [10.02, 0.734, 23.132], [6.518, 2.171, 24.661], [1.269, 8.568, 24.236], [6.518, 0.736, 23.133], [3.021, 7.419, 24.667], [10.018, 9.863, 24.606], [8.27, 1.853, 22.845], [0.256, 8.413, 17.076], [2.024, 2.403, 18.204], [1.271, 3.317, 24.237], [1.269, 4.573, 22.656], [1.662, 9.215, 14.828], [6.09, 0.569, 15.749], [6.046, 7.502, 18.111], [8.433, 5.182, 18.552], [6.241, 4.394, 14.936], [0.456, 4.896, 13.973], [3.716, 7.493, 15.064], [1.385, 2.097, 12.532], [4.214, 2.821, 16.58], [9.952, 3.395, 17.422], [2.681, 3.211, 20.779], [2.472, 0.836, 16.028], [4.768, 1.836, 19.868], [7.97, 10.312, 14.192], [9.649, 6.7, 12.525], [8.196, 4.817, 13.113], [8.032, 6.717, 16.521], [3.476, 1.164, 13.78], [0.56, 8.648, 12.363], [1.361, 8.592, 20.36]]}, "run_times": ["melt and quench of 2 cells with the learned potential PET-MAD, 64 runs (164 atoms): 2,915 to 5,634 s each on 4 vCPUs (AMD EPYC, Intel Xeon).", "r²SCAN relaxation, 128 runs (164 atoms): 361 to 2,056 s each on 16 vCPUs (AMD EPYC, Intel Xeon).", "HSE06 single point, 4 runs (164 atoms): 862 to 1,192 s each on 16 vCPUs (AMD EPYC)."]}